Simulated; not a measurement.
{"formula": "HfNiIrIn", "space_group": "F-43m", "property": "Bader charges", "method": {"name": "r²SCAN, with Bader's analysis of the density", "program": "our DFT code", "known_error": "In our tests on over 100 crystals, our DFT code's and VASP's mean charges of an element differed by 0.01 e in the median, and by about 0.3 e at most, in perchlorates, where our DFT code's match a calculation with all the electrons."}, "notes": ["A Bader charge is not an oxidation state: in a salt it's usually smaller, and in an alloy it also counts how the atoms share the space.", "Our own script averages the atoms' charges, and gives any maximum of the density on a bond between two like atoms of a non-metal or metalloid to those atoms.", "Electrons between the atoms, as in an electride, count as an atom's unless the density has a maximum there.", "The values leave out spin–orbit coupling."], "caution": "The crystal's structure or ground state is in some doubt; see the notes after the results.", "values": {"mean_charges_e": {"Hf": 1.7, "Ni": -0.4, "Ir": -1.77, "In": 0.46}, "mean_basin_volumes_Å3": {"Hf": 12.8, "Ni": 14.1, "Ir": 22.6, "In": 15.5}}, "structure": {"cell": {"a": 6.383}, "sites": [["Hf", "4a", 0, 0, 0], ["Ni", "4c", 0.25, 0.25, 0.25], ["Ir", "4d", 0.75, 0.75, 0.75], ["In", "4b", 0.5, 0.5, 0.5]], "relaxed_in": "r²SCAN", "starting_structure": "a calculated one from the Alexandria database"}, "ground_state": {"method": "r²SCAN", "program": "our DFT code", "energy_above_hull_meV_per_atom": 57, "magnetic_order": "antiferromagnetic"}, "notes_on_the_results": {"notes": ["The remaining notes are on the crystal's structure and ground state.", "Only some starts reach its moments, and DFT often gives such a metal moments that the real one lacks, so this one's may not be real."]}, "run_times": {"this_property": ["Our DFT code, r²SCAN single point with Bader charges (8 atoms, 864 k-points, spin-polarised): 34 s on 16 vCPUs (AMD EPYC)."]}}